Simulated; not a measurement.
{"molecule": "Sc(SiH3)3", "what": "The cross section and rate for the ionisation of tris(silyl)scandium by electrons, with its polarisability, in the gas", "formula": "H9ScSi3", "ligands": {"SiH3": "silyl"}, "about": "Each species is calculated as one molecule in vacuum, in its lowest form found. Molecules are chosen to fill series, and some have never been made.", "series": ["The ions of M(SiH3)3, in the gas", "The ions of ScX3, in the gas", "The ions of ScCp₃₋ₙ(SiH3)ₙ, in the gas", "The ions of Sc(SiH3)₃₋ₙClₙ, in the gas"], "method": {"structure": "The lowest form found of the neutral, a singlet, from starts that the learned potential OrbMol-v2 proposed. It was relaxed in ωB97X-D3(BJ), in PySCF.", "cross_section": "The binary-encounter-Bethe (BEB) model of Kim and Rudd (Phys. Rev. A 50, 3954), a formula with no fitted constant, on the binding and kinetic energies of Hartree–Fock orbitals from PySCF 2.15.1. Those are in def2-TZVP. The level with the largest share (96%) of the orbital that ωB97X-D3(BJ)'s ion lacks is moved to ωB97M-V's vertical ionisation energy, as is any that lies above that, and the others keep Hartree–Fock's energies, which are often too deep. The rates depend strongly on those levels, so they're rougher than the peak. It's the total over all the ions that a collision gives, but leaves out excitation followed by autoionisation. Orbitals of like energies are listed together. Atoms beyond Ne have that basis uncontracted, and SBKJC core potentials, after Huo and Kim (Chem. Phys. Lett. 319, 576). Ionisation from those cores is left out.", "on_G₀W₀'s_levels": "The same sum, on ωB97X-D3(BJ)'s orbitals in that basis, with their binding energies from PySCF's G₀W₀ (density-fitted, by analytic continuation), and with no level moved. Each estimates a band of the photoelectron spectrum, without spin–orbit coupling, though beyond about 20 eV a real band often breaks up into satellites. Levels that DFT puts deeper than 40 eV only keep DFT's energies, and are marked so. A level's make-up is Löwdin's, in the free atoms' orbitals.", "dipole_and_polarisability": "ωB97M-V without its VV10 term, in PySCF, with all electrons in x2c-TZVPPall and diffuse functions. The polarisability is the electronic part alone, from the dipole in small static fields."}, "checks_against_measurements": ["On 1 measured peak cross section of a transition metal's compound, BEB on Hartree–Fock's levels is off by 0.30 Å² (2.0%), but that is too few to judge. BEB on G₀W₀'s levels is off by 9.7%.", "The rates, and the cross sections away from the peak, aren't checked.", "On 23 measured first photoelectron bands of transition metals' compounds (mostly closed shells), G₀W₀ is off by a mean of 0.25 eV (2.6%) and at most 0.7 eV, which passes the limit of 5% that was set beforehand. Their deeper levels aren't checked.", "On 16 measured polarisabilities (of hydrides, halides, three metallocenes and OsO4), ωB97M-V is off by a mean of 0.31 Å³ (3.6%), which passes the limit of 6% that was set beforehand, as do its trends. It had no case like this one, so this counts as unchecked."], "vertical_ionisation_energy_eV": {"ωB97M-V": 8.66, "PBE0-D3(BJ)": 8.36, "r²SCAN-D4": 8.2, "B2GP-PLYP-D3(BJ)": 8.56, "CCSD(T)": 8.76}, "Hartree–Fock_orbitals_[binding_eV,kinetic_eV,electrons]": [[9.3, 19.9, 4, "moved to the ionisation energy"], [10.8, 13.4, 2], [12.8, 14.1, 12], [19.1, 8.7, 6], [46.1, 57.6, 6], [74.0, 32.7, 2]], "BEB_cross_section_Å²": {"10 eV": 0.666, "12 eV": 1.84, "15 eV": 4.88, "20 eV": 9.57, "30 eV": 15.3, "50 eV": 18.3, "70 eV": 18.1, "100 eV": 16.6, "200 eV": 12.2, "500 eV": 6.74, "1000 eV": 3.99}, "its_peak": {"eV": 56, "Å²": 18.4}, "BEB_rate_coefficient_for_Maxwellian_electrons_m³_per_s": {"kT = 2 eV": {"value": 9.9e-16, "with_the_methods'_highest_and_lowest_ionisation_energies": [9.4e-16, 1.3e-15]}, "kT = 3 eV": {"value": 6.6e-15, "with_the_methods'_highest_and_lowest_ionisation_energies": [6.4e-15, 7.7e-15]}, "kT = 5 eV": {"value": 3.6e-14, "with_the_methods'_highest_and_lowest_ionisation_energies": [3.6e-14, 4e-14]}, "kT = 10 eV": {"value": 1.6e-13, "with_the_methods'_highest_and_lowest_ionisation_energies": [1.6e-13, 1.7e-13]}}, "on_G₀W₀'s_levels": {"G₀W₀_levels_[binding_eV,kinetic_eV,electrons,make-up]": [[8.8, 24.0, 4, "61% Si 3p"], [10.2, 14.6, 2, "55% Si 3p, 24% Sc 4s"], [12.2, 14.2, 12, "57% H 1s, 38% Si 3p"], [17.3, 8.8, 6, "51% Si 3s, 42% H 1s"], [40.5, 56.9, 6, "99% Sc 3p", "DFT's"], [63.5, 32.4, 2, "97% Sc 3s", "DFT's"]], "BEB_cross_section_Å²": {"10 eV": 0.495, "12 eV": 1.69, "15 eV": 5.25, "20 eV": 10.4, "30 eV": 16.3, "50 eV": 19.4, "70 eV": 19.1, "100 eV": 17.6, "200 eV": 12.9, "500 eV": 7.12, "1000 eV": 4.21}, "its_peak": {"eV": 56, "Å²": 19.5}, "BEB_rate_coefficient_for_Maxwellian_electrons_m³_per_s": {"kT = 2 eV": 9.7e-16, "kT = 3 eV": 6.8e-15, "kT = 5 eV": 3.8e-14, "kT = 10 eV": 1.7e-13}, "agreement": "Its first level, at 8.84 eV, is 2% above ωB97M-V's vertical ionisation energy. Its peak is 6% above that on Hartree–Fock's levels, and its rate at kT = 3 eV is 3% above theirs."}, "in_ωB97M-V": {"dipole_moment_D": 0.07, "mean_polarisability_Å³": 22.4}, "atoms_in_ωB97X-D3(BJ)_Å": "Sc 0.000 0.000 0.000; Si -1.550 -1.538 -1.583; H -0.812 -2.664 -2.235; H -2.182 -0.756 -2.693; H -2.685 -2.163 -0.833; Si -1.033 2.251 1.068; H -0.736 3.458 0.230; H -0.497 2.561 2.430; H -2.523 2.206 1.202; Si 2.550 -0.727 0.495; H 3.367 -0.816 -0.757; H 2.641 -2.079 1.132; H 3.283 0.210 1.403", "run_times": ["ωB97X-D3(BJ) relaxations of a neutral species, with its vibrations, and its single points in four functionals and with spin–orbit coupling, and its ions at that structure, its Hartree–Fock orbitals and its dipole in small fields, in PySCF (13 atoms): 1,200 s on 4 vCPUs (AMD EPYC).", "ωB97X-D3(BJ) single points of a neutral and its cation, with the neutral's Hartree–Fock orbitals and G0W0 levels, in PySCF (13 atoms): 105 s on 4 vCPUs (AMD EPYC)."]}